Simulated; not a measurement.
{"series": "Interstitial Li at the dislocations of BAs", "what_changes": "the dislocation", "about": "These values are gathered from the members' own records, and the series may have further members that aren't given here. A pair of members is compared in the methods that have both. The methods disagree on it if two put it in opposite orders, each by more than any stated margin, and it's otherwise too close to tell if one is within that margin. Signs are counted likewise. A percentage is null where the mean size is within the margin. Agreement between methods doesn't show that they're right.", "quantities": [{"quantity": "the binding energy at the best place found, with the Fermi level at mid-gap unless a note says otherwise, in eV (positive for attraction)", "methods_and_checks": ["Plane-wave PAW DFT, on periodic arrays of dislocations 1 to 4 nm apart. r²SCAN relaxed the structures, and the other methods are single points. This kind of calculation missed its small check against measurements. In Si, r²SCAN binds neutral O 44% and neutral B 90% more strongly than measured, and neutral Au 53% more weakly, though measurements average over sites. A weaker check of sites, mostly against images of nitride alloys, passed with 9 of 10: in eight cases in GaN, AlN and diamond (four from one experiment) r²SCAN puts the solute on the observed side of the core, as its size alone would, and in GaN it picks the dislocation that gathers more Al, but not the one that gathers more Mg. Binding energies in other hosts, and the charge levels, are unchecked."], "members": [{"member": "90° Shockley partial (As core; double period)", "note": "Its charge is +1 at the core and +1 in the perfect crystal. Its Fermi level is 15% of the way up the gap. Its record lists doubts.", "r²SCAN": -0.05, "HSE06": -0.1, "dielectric-dependent r²SCAN hybrid": -0.08}, {"member": "90° Shockley partial (B core; double period)", "note": "Its charge is +1 at the core and +1 in the perfect crystal. In r²SCAN the clean cell would itself take up charge at that Fermi level, so the neutral line isn't the true reference there. Its record lists other doubts."}, {"member": "30° Shockley partial (As core)", "note": "Its charge is −1 at the core and +1 in the perfect crystal. In r²SCAN the clean cell would itself take up charge at that Fermi level, so the neutral line isn't the true reference there. Its record lists other doubts.", "r²SCAN": 1.13, "HSE06": 0.93, "dielectric-dependent r²SCAN hybrid": 1.09}, {"member": "30° Shockley partial (B core)", "note": "Its charge is +1 at the core and +1 in the perfect crystal. In r²SCAN the clean cell would itself take up charge at that Fermi level, so the neutral line isn't the true reference there. Its record lists other doubts.", "HSE06": 0.99}]}]}